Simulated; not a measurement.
{"formula": "Ti2Pt2Cu", "space_group": "P4/mbm", "property": "Bader charges", "method": {"name": "r²SCAN, with Bader's analysis of the density", "program": "our DFT code", "known_error": "In our tests on over 100 crystals, our DFT code's and VASP's mean charges of an element differed by 0.01 e in the median, and by about 0.3 e at most, in perchlorates, where our DFT code's match a calculation with all the electrons."}, "notes": ["A Bader charge is not an oxidation state: in a salt it's usually smaller, and in an alloy it also counts how the atoms share the space.", "Our own script averages the atoms' charges, and gives any maximum of the density on a bond between two like atoms of a non-metal or metalloid to those atoms.", "Electrons between the atoms, as in an electride, count as an atom's unless the density has a maximum there.", "The values leave out spin–orbit coupling."], "values": {"mean_charges_e": {"Ti": 1.57, "Pt": -1.55, "Cu": -0.04}, "mean_basin_volumes_Å3": {"Ti": 9.6, "Pt": 22.2, "Cu": 15.8}}, "structure": {"cell": {"a": 7.318, "c": 2.968}, "sites": [["Ti", "4g", 0.1654, 0.6654, 0], ["Pt", "4h", 0.3643, 0.8643, 0.5], ["Cu", "2b", 0, 0, 0.5]], "relaxed_in": "r²SCAN", "starting_structure": "a calculated one from the Alexandria database"}, "ground_state": {"method": "r²SCAN", "program": "our DFT code", "energy_above_hull_meV_per_atom": 145, "magnetic_order": "none"}, "run_times": {"this_property": ["Our DFT code, r²SCAN single point with Bader charges (10 atoms, 550 k-points): 62 s on 4 vCPUs (Intel Xeon)."]}}